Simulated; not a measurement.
{"formula": "Hf6NbBi2", "space_group": "P-62m", "property": "Bader charges", "method": {"name": "r²SCAN, with Bader's analysis of the density", "program": "our DFT code", "known_error": "In our tests on over 100 crystals, our DFT code's and VASP's mean charges of an element differed by 0.01 e in the median, and by about 0.3 e at most, in perchlorates, where our DFT code's match a calculation with all the electrons."}, "notes": ["Sites are numbered by element in the order of the structure's list, and are given only where an element's atoms differ by 0.05 e or more.", "A Bader charge is not an oxidation state: in a salt it's usually smaller, and in an alloy it also counts how the atoms share the space.", "Our own script averages the atoms' charges, and gives any maximum of the density on a bond between two like atoms of a non-metal or metalloid to those atoms.", "Electrons between the atoms, as in an electride, count as an atom's unless the density has a maximum there.", "The values leave out spin–orbit coupling."], "structure": {"cell": {"a": 7.899, "c": 3.763}, "sites": [["Hf", "3f", 0.3869, 0, 0], ["Hf", "3g", 0.7523, 0, 0.5], ["Nb", "1a", 0, 0, 0], ["Bi", "2d", "1/3", "2/3", 0.5]], "relaxed_in": "r²SCAN", "starting_structure": "a calculated one from the Alexandria database"}, "values": {"mean_charges_e": {"Hf": 0.84, "Nb": -1.74, "Bi": -1.66}, "charges_of_unlike_sites_e": {"Hf1": 0.92, "Hf2": 0.77}, "mean_basin_volumes_Å3": {"Hf": 19.0, "Nb": 25.3, "Bi": 32.0}}, "ground_state": {"method": "r²SCAN", "program": "our DFT code", "energy_above_hull_meV_per_atom": 47, "magnetic_order": "none"}, "run_times": {"this_property": ["Our DFT code, r²SCAN single point with Bader charges (9 atoms, 637 k-points): 46 s on 4 vCPUs (AMD EPYC)."]}}